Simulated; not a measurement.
{"conductor": "TaN (WC type)", "boundary": "Σ19 (32-50) twin boundary", "disorientation_deg": 46.8, "series": ["The resistance of grain boundaries in TaN (WC type): twins by 180° on planes through [0001]", "The resistance of grain boundaries in TaN (WC type): twins by 180° about the boundary's normal", "The resistance of the Σ19 (32-50) twin boundary in WC type conductors"], "method": "Landauer transmission at zero bias between two semi-infinite perfect crystals, from plane-wave PAW DFT in our DFT code, in r²SCAN, PBEsol and LAK (the meta-GGA of Lebeda, Aschebrock and Kümmel), all on one structure. The junction's potential comes from a slab of 234 atoms, with about 25 Å or more of each crystal, k-points that span 57 Å or more, Fermi–Dirac occupations at 300 K and no search for lower electronic states. Each crystal's potential comes from a bulk run of its own. The plane waves fade out smoothly around 510 eV in r²SCAN, 480 eV in PBEsol and 570 eV in LAK. The conductance per area, G, is averaged over the electrons' energies at 300 K, with the atoms at rest, and is summed over 788 inequivalent k-points in r²SCAN, which the program refined. With G₁ and G₂ the perfect crystals' ballistic conductances, the specific resistance is 1/G − (1/G₁ + 1/G₂)/2, a formula that takes the arriving electrons' directions to be randomised. 1 fΩ m² is 10⁻¹⁵ Ω m². In r²SCAN, PBEsol and LAK we left out the program's second self-consistent run, at 300 K and on refined k-points.", "structure_found_by": "The clean boundary is flat, ordered and at 0 K. 1,512 trials on interatomic potentials, ranked by the learned potential PET-MAD, proposed its forms, at the crystal's own composition. r²SCAN relaxed the best in a periodic bicrystal, whose boundaries are about 12 Å apart, and this is the lowest that ended soundly, or the simplest that ties with it. It was then set between two perfect crystals at r²SCAN's lattice, which were held at the offset of that bicrystal's grains, and r²SCAN relaxed the 18 Å between them again, in a slab with about 7 Å or more of each.", "tests": "On 15 ordered grain boundaries in 11 conductors, 25 Å of each crystal in the slab changed the resistance by at most 0.5%. Relaxing a region about 10 Å thicker around each of those boundaries changed its resistance by at most 2%. As a second code, SIESTA with TBtrans repeated 200 of our smaller ordered boundaries in PBEsol, on the same structures and by the same formula. Of those, 95 had a guest, and 183 were drawn at random. It gave no result on 2 more. Our DFT code's whole resistance differed from SIESTA's by a median 1.3%, and by at most 20%.", "lab_check": "We found no usable measurement of the resistance of a boundary or fault in such a compound. On elemental metals' clean boundaries this method missed its lab check, as in earlier studies, since real polycrystals resisted up to several times as much.", "doubts": ["Some of these results are doubtful; see the notes after them."], "results": {"r²SCAN": {"specific_resistance_fOhm_m2": 979, "conductance_per_fOhm_m2": 0.0009918, "perfect_crystal's_ballistic_conductance_per_fOhm_m2": 0.0348, "percent_of_channels_reflected": 97.1, "program's_estimate_of_the_k_sum's_error_in_the_conductance_percent": 1.0}, "PBEsol": {"specific_resistance_fOhm_m2": 308, "conductance_per_fOhm_m2": 0.003026, "perfect_crystal's_ballistic_conductance_per_fOhm_m2": 0.0453, "percent_of_channels_reflected": 93.3, "program's_estimate_of_the_k_sum's_error_in_the_conductance_percent": 1.0}, "LAK": {"specific_resistance_fOhm_m2": 2030, "conductance_per_fOhm_m2": 0.0004834, "perfect_crystal's_ballistic_conductance_per_fOhm_m2": 0.0288, "percent_of_channels_reflected": 98.3, "program's_estimate_of_the_k_sum's_error_in_the_conductance_percent": 1.0}, "PBEsol+SOC": {"no_result": "It ran out of memory."}}, "range_across_methods_as_percent_of_their_mean": 155.8, "resistivity_that_one_such_boundary_across_a_line_every_10_nm_would_add_uOhm_cm": {"r²SCAN": 9790, "PBEsol": 3080, "LAK": 20300}, "copper_calculated_likewise": {"boundary": "Σ5 (210)[001] symmetric tilt boundary", "specific_resistance_fOhm_m2": {"r²SCAN": 0.142, "PBEsol": 0.14, "LAK": 0.146}, "this_boundary's_over_that": {"r²SCAN": 6900, "PBEsol": 2200, "LAK": 14000}}, "the_boundary": {"about": "In r²SCAN, for the clean boundary in the periodic bicrystal. A bond joins unlike atoms within 2.78 Å. An atom is disturbed if its neighbours lie, as a root mean square, over a tenth of the shortest bond from their places in either grain.", "lattice_constants_A": [2.937, 2.937, 2.885], "energy_J_m2": 2.168, "excess_volume_A3_per_A2": 0.21, "repeat's_area_A2": 36.9, "the_boundary's_plane_is": "no mirror or glide plane", "disturbed_atoms_per_nm2": 54.2, "net_bonds_missing_per_nm2": 16.2, "shortest_distances_A": {"bicrystal": {"N–N": 2.65, "N–Ta": 2.1, "Ta–Ta": 2.73}, "bulk": {"N–N": 2.88, "N–Ta": 2.23, "Ta–Ta": 2.88}}}, "its_electrons": {"method": "r²SCAN", "percent_reflected_at_0.15_eV_below_the_Fermi_level_at_it_and_0.15_eV_above": [95, 97, 99]}, "structure": {"repeat_in_the_plane_A": [[2.8847, 0.0, 0.0], [0.0, 12.7999, 0.0]], "lower_crystal": {"fills_the_heights_below_A": 3.281, "vectors_A": [[2.8847, 0.0, 0.0], [0.0, 12.7999, 0.0], [0.0, 5.0526, 0.5834]], "atoms_A": [["Ta", 2.164, 3.903, 6.295], ["N", 3.606, 4.577, 7.851]]}, "atoms_between_A": [["Ta", 2.164, 4.241, 3.389], ["N", 0.721, 7.597, 3.769], ["Ta", 2.164, 9.281, 3.955], ["N", 0.721, 12.67, 4.338], ["Ta", 2.164, 1.557, 4.547], ["N", 0.721, 4.908, 4.955], ["Ta", 2.164, 6.585, 5.145], ["N", 0.721, 9.952, 5.496], ["Ta", 2.164, 11.647, 5.682], ["N", 0.721, 2.237, 6.11], ["Ta", 2.164, 3.913, 6.339], ["N", 0.721, 7.251, 6.696], ["Ta", 2.164, 8.925, 6.863], ["N", 0.721, 12.328, 7.212], ["Ta", 2.164, 1.233, 7.45], ["N", 0.721, 4.583, 7.919], ["Ta", 2.164, 6.254, 8.102], ["N", 0.721, 9.592, 8.39], ["Ta", 2.164, 11.276, 8.531], ["N", 0.721, 1.949, 9.055], ["Ta", 2.164, 3.642, 9.355], ["N", 0.721, 6.925, 9.676], ["Ta", 2.164, 8.585, 9.786], ["N", 0.721, 11.949, 10.026], ["Ta", 2.164, 0.799, 10.252], ["N", 0.721, 4.358, 10.748], ["Ta", 2.164, 5.909, 11.176], ["N", 0.721, 9.31, 11.324], ["Ta", 2.164, 10.965, 11.412], ["N", 2.164, 2.04, 12.181], ["N", 0.721, 6.819, 12.502], ["Ta", 0.721, 0.541, 12.618], ["Ta", 2.164, 8.39, 12.759], ["N", 2.164, 4.752, 13.321], ["Ta", 0.721, 3.225, 13.357], ["N", 2.164, 12.589, 14.064], ["Ta", 0.721, 10.923, 14.157], ["Ta", 0.721, 5.875, 14.507], ["N", 2.164, 7.475, 14.648], ["N", 2.164, 2.53, 15.038], ["Ta", 0.721, 0.853, 15.341], ["N", 2.164, 10.224, 15.677], ["Ta", 0.721, 8.523, 15.779], ["N", 2.164, 5.193, 16.157], ["Ta", 0.721, 3.532, 16.374], ["N", 2.164, 0.148, 16.873], ["Ta", 0.721, 11.246, 17.034], ["N", 2.164, 7.877, 17.38], ["Ta", 0.721, 6.194, 17.546], ["N", 2.164, 2.851, 17.97], ["Ta", 0.721, 1.169, 18.193], ["N", 2.164, 10.573, 18.572], ["Ta", 0.721, 8.882, 18.742], ["N", 2.164, 5.532, 19.125], ["Ta", 0.721, 3.855, 19.322], ["N", 2.164, 0.479, 19.743], ["Ta", 0.721, 11.589, 19.928], ["N", 2.164, 8.22, 20.306], ["Ta", 0.721, 6.537, 20.49], ["N", 2.164, 3.176, 20.893], ["Ta", 0.721, 1.49, 21.092], ["N", 2.164, 10.913, 21.483]], "upper_crystal": {"fills_the_heights_above_A": 21.574, "vectors_A": [[-2.8847, 0.0, 0.0], [0.0, -12.7999, 0.0], [0.0, -5.0526, 0.5834]], "atoms_A": [["Ta", 0.721, 8.897, 18.754], ["N", -0.721, 8.223, 20.31]]}}, "notes_on_the_results": {"doubts": ["Few or none of the search's random starts led straight to this form, so a lower one may well exist.", "In r²SCAN, PBEsol and LAK: a crystal has few channels. "]}, "run_times": ["r²SCAN relaxation between two leads, in our DFT code (110 atoms): 25 s on one H100.", "r²SCAN transmission in our DFT code (234 atoms): 293 s on one H100.", "PBEsol transmission in our DFT code (234 atoms): 291 s on one H100.", "LAK transmission in our DFT code (234 atoms): 285 s on one H100.", "transmission in our DFT code, with no result as it ran out of memory, 3 runs: 46 to 51 s each on one H100.", "PBEsol+SOC transmission in our DFT code, in which at least one calculation stopped for want of memory, 3 runs: 3 to 8 s each on 32 vCPUs (Intel Xeon)."]}